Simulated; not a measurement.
{"formula": "Ba2Mg7", "space_group": "R-3m", "property": "electric field gradients and quadrupole couplings", "method": {"name": "r²SCAN", "program": "dft", "known_error": "In our tests on 74 crystals, 83 quadrupole couplings of various elements lay typically 10% from the measured ones, and within 25% four times in five, though small ones can be far off."}, "notes": ["The gradients are for atoms at rest. Vzz is the tensor's principal value of largest size. A coupling is the size of eQVzz/h, for the isotope's tabulated quadrupole moment Q (Stone, IAEA, INDC(NDS)-0833, 2021). A site's number counts its element's sites in the structure's order."], "caution": "Some of these results are doubtful; see the notes after them.", "structure": {"cell": {"a": 6.466, "c": 46.175}, "sites": [["Ba", "6c", 0, 0, 0.3483], ["Ba", "6c", 0, 0, 0.4466], ["Mg", "3a", 0, 0, 0], ["Mg", "6c", 0, 0, 0.1126], ["Mg", "6c", 0, 0, 0.2205], ["Mg", "9d", 0.5, 0, 0.5], ["Mg", "18h", 0.1673, 0.8327, 0.7249]], "relaxed_in": "r²SCAN", "starting_structure": "a calculated one from the Alexandria database"}, "values": {"sites": {"Ba1": {"Vzz_1e21_V_per_m2": -3.34, "asymmetry": 0.0, "isotope": "137Ba", "quadrupole_coupling_size_MHz": 19.0, "highest_NQR_line_MHz": 9.52}, "Ba2": {"Vzz_1e21_V_per_m2": 0.94, "asymmetry": 0.0, "isotope": "137Ba", "quadrupole_coupling_size_MHz": 5.39, "highest_NQR_line_MHz": 2.7}, "Mg1": {"Vzz_1e21_V_per_m2": -0.23, "asymmetry": 0.0, "Vzz_axis": "along c", "isotope": "25Mg", "quadrupole_coupling_size_MHz": 1.12, "highest_NQR_line_MHz": 0.336}, "Mg2": {"Vzz_1e21_V_per_m2": -0.92, "asymmetry": 0.0, "Vzz_axis": "along c", "isotope": "25Mg", "quadrupole_coupling_size_MHz": 4.43, "highest_NQR_line_MHz": 1.33}, "Mg3": {"Vzz_1e21_V_per_m2": -0.71, "asymmetry": 0.0, "Vzz_axis": "along c", "isotope": "25Mg", "quadrupole_coupling_size_MHz": 3.44, "highest_NQR_line_MHz": 1.03}, "Mg4": {"Vzz_1e21_V_per_m2": 0.56, "asymmetry": 0.31, "Vzz_axis": "at right angles to c", "isotope": "25Mg", "quadrupole_coupling_size_MHz": 2.69, "highest_NQR_line_MHz": 0.791}, "Mg5": {"Vzz_1e21_V_per_m2": 0.26, "asymmetry": 0.99, "isotope": "25Mg", "quadrupole_coupling_size_MHz": 1.24, "highest_NQR_line_MHz": 0.329}}}, "ground_state": {"method": "r²SCAN", "program": "dft", "energy_above_hull_meV_per_atom": 17, "magnetic_order": "none"}, "notes_on_the_results": {"notes": ["At Mg1, a coarser mesh of k-points changes the gradient by 6%.", "At Mg3, a coarser mesh of k-points changes the gradient by 5%.", "At Mg4, a coarser mesh of k-points changes the gradient by 11%.", "At Mg5, a coarser mesh of k-points changes the gradient by 6%.", "At Ba1 and Ba2, a coarser mesh of k-points may change the gradient by up to a quarter, or by 0.04 × 10²¹ V/m² where it is small.", "Where the asymmetry is near 1, Vzz's sign and axis say little."]}, "run_times": {"this_property": ["r²SCAN single point with electric field gradients, 2 runs (18 atoms): 13 s (200 k-points) and 19 s (432 k-points) on 16 vCPUs (AMD EPYC)."]}}